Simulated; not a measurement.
{"step": "CH3CNCH3* → CH3NCCH2* + H*", "face": "η₂-CuAl(001)", "about": "Part of a network of reactions for the thermal atomic layer deposition of CuAl on itself. The slab was cut from the crystal at rev-vdW-DF2's lattice (a = 12.064, b = 4.085, c = 6.914 Å), and is 11.3 Å thick, with its lowest 70% of atoms held and Al and Cu outermost. That cell is monoclinic, with β = 124.9°. In rev-vdW-DF2 it had the lowest surface energy of 43 endings of 6 low-index faces that aren't polar, each in its smallest cell, at chemical potentials midway between those of the film's equilibria with its two neighbouring solids. In rev-vdW-DF2's tests of this slab with Cl, CO and an adatom, a finer k-mesh than the energies' moved an energy of adsorption by up to 0.02 eV (1.6%), a wider cell (where the site was the same) by 0.01 eV (1.1%), and more held layers by 0.05 eV (3.6%), where the percentages are of those energies' mean size. The film is taken to be this form of the crystal, though it may grow in another, or be amorphous.", "method": "Plane-wave PAW DFT in our DFT code. rev-vdW-DF2 made the structures and vibrations, from starts that learned potentials proposed, and r²SCAN+rVV10, optB88-vdW and RPBE are single points on those structures. optB88-vdW is close kin to rev-vdW-DF2, so their agreement shows little, and RPBE has no dispersion, so it binds large fragments too weakly. A star marks what is adsorbed. Each fragment is alone in its cell on a clean face, where a film that grows is crowded and rough. Energies are electronic, with no zero-point energy unless they say so. The slab is Al60Cu55, with its lowest 80 atoms held, in a cell of 1.23 nm² by 27.5 Å, with a dipole correction. Its k-mesh is 2×2 shifted for structures and 3×3 shifted for energies, which are extrapolated from a Gaussian smearing of 0.2 eV. Each energy had a search for lower electronic states. rev-vdW-DF2's also tested for a magnet, and the other methods have spin only where it found one. Wavenumbers are with the slab held still, so by the reduced mass the stretch of a bond to one of its atoms is too low, by up to about half where that atom is much the lighter. Reactants and products are each at their lowest found, and apart, from runs that aren't among those timed here. Atoms count as bonded within 1.22 times the sum of their covalent radii plus 0.1 Å, and hollows of different stacking aren't told apart.", "search": "The learned potential PET-MAD began 18 scans and 40 guesses with the bonds half made, and refined the lowest, which it also tried at 24 other places. Another learned potential climbed from 32 copies of the lowest tops. DFT tried 2 of the lowest paths, and a lower one may exist. Moves between sites and conformers are taken to be faster than the step. One calculator jumped between all these structures, which is the likely cause of any warning on its trajectory's energy.", "known_errors": ["Against 15 barriers of small molecules on Ru, Rh, Ir and NiAl, derived from measurements (three are those of functionals that match molecular beams, one of them RPBE), the mean absolute error was 0.41 eV (46% of the mean size) in rev-vdW-DF2, 0.50 (55%) in r²SCAN+rVV10, 0.35 (39%) in optB88-vdW and 0.16 (18%) in RPBE. On average rev-vdW-DF2 put the 7 from the gas 0.56 eV (77%) too low, the 5 splittings on the surface 0.29 eV (31%) too low and the 3 recombinations 0.28 eV (22%) too high. In rev-vdW-DF2, 29 differences between them of over 0.2 eV (0.87 on average) were 58% off, and 86% had the right sign. So rev-vdW-DF2 missed our pass mark (0.2 eV and 25%, with differences under 50% off and 85% right in sign). RPBE met it. Trends between faces are barely tested. No measured case had a halogen, a precursor or a large ligand, or was on Mo or a silicide.", "A random 162 steps were searched again on PET-MAD alone, about three times as hard and from another seed. In rev-vdW-DF2 its top was over 0.1 eV lower (about 14% of a typical barrier) in 24, and that much higher in 11. Only 10 of the lower ones were converged saddles that lead to the products, and those were at most 0.5 eV lower.", "As a test of the program alone, VASP made r²SCAN+rVV10 single points on the same structures for 1099 steps of smaller fragments without spin. Its barriers differed from our DFT code's by a mean 0.004 eV (0.6% of their mean size), and by at most 0.03."], "outcome": "The top is a saddle that was converged on DFT's forces, with a negative curvature along its mode. DFT relaxations from its two sides gave the structures before and after it. Those could stop at 0.05 eV/Å, so either may be a shelf and no true minimum.", "top_above_the_reactants_eV": {"rev-vdW-DF2": 1.11, "r²SCAN+rVV10": 1.27, "optB88-vdW": 1.08, "RPBE": 1.3, "range": "0.22 eV, 18% of their mean size (0.19 eV without RPBE)"}, "reaction_energy_eV": {"rev-vdW-DF2": 0.12, "r²SCAN+rVV10": 0.21, "optB88-vdW": 0.04, "RPBE": 0.32, "range": "0.28 eV, 162% of their mean size (0.17 eV without RPBE)", "signs": "agree"}, "rates": {"about": "By transition-state theory, at kT/h over the highest in free energy of the top and the two sides, with no tunnelling, diffusion or count of equivalent paths. Where two fragments meet, a constant is per site, and is to be multiplied by both coverages. The adsorbate's atoms vibrate harmonically on a rigid slab, with imaginary modes and those under 50 cm⁻¹ raised to that, which understates the entropy of what is loosely bound.", "°C": [200, 300, 400], "forward": {"rev-vdW-DF2_zero_point_change_to_the_top_eV": -0.18, "rev-vdW-DF2_prefactor_over_the_top_at_300_°C_per_s": "1.0e+12", "log10_rate_constant_per_s": {"rev-vdW-DF2": [2.0, 3.8, 5.1], "r²SCAN+rVV10": [0.4, 2.4, 3.9], "optB88-vdW": [2.4, 4.1, 5.3], "RPBE": [0.0, 2.1, 3.6], "range": [2.4, 2.0, 1.7], "range_without_RPBE": [2.0, 1.7, 1.4]}}, "backward": {"rev-vdW-DF2_zero_point_change_to_the_top_eV": -0.05, "rev-vdW-DF2_prefactor_over_the_top_at_300_°C_per_s": "1.0e+13", "log10_rate_constant_per_s": {"rev-vdW-DF2": [2.9, 4.7, 6.0], "r²SCAN+rVV10": [2.2, 4.1, 5.5], "optB88-vdW": [2.4, 4.3, 5.7], "RPBE": [3.1, 4.8, 6.1], "range": [0.9, 0.7, 0.6], "range_without_RPBE": [0.7, 0.6, 0.5]}}}, "in_rev-vdW-DF2": {"apart": {"CH3CNCH3*": "C to 1 Al; N to 1 Al", "CH3NCCH2*": "C to 1 Al (×2); N to 1 Al", "H*": "H to 1 Al"}, "along_the_path": {"before": {"eV_against_the_top_on_the_structures_mesh": -1.08, "parting_C1–H2_Å": 1.11, "bonded": "C to 1 Al; N to 1 Al"}, "top": {"eV_against_the_top_on_the_structures_mesh": 0.0, "parting_C1–H2_Å": 1.73, "bonded": "H to 1 Al; C to 1 Al; N to 1 Al"}, "after": {"eV_against_the_top_on_the_structures_mesh": -0.37, "parting_C1–H2_Å": 3.52, "bonded": "H to 1 Al; C to 1 Al; N to 1 Al"}}, "at_the_top": {"bonds_to_the_slab_Å": {"H2–Al(s)": [1.74], "C5–Al(s)": [2.02], "N6–Al(s)": [1.9]}, "own_bonds_Å": {"C1–C5": 1.4, "C5–N6": 1.36, "N6–C7": 1.47}, "bader_charge_e": -1.64, "bader_charges_e": {"C1": -0.09, "C5": -0.12, "N6": -1.36, "C7": 0.31}, "work_function_eV": {"clean": 4.09, "with_it": 3.98}, "largest_move_of_a_slab_atom_Å": 0.46, "wavenumbers_cm-1": "736i 82 166 190 217 258 283 304 376 481 536 666 777 839 937 1027 1067 1107 1154 1214 1343 1401 1427 1450 1466 2913 2966 3001 3022 3098", "structure_Å": "C1 0.00 0.00 2.73; H2 -1.39 -0.46 1.80; H3 -0.33 -0.53 3.63; H4 -0.19 1.08 2.72; C5 0.91 -0.53 1.82; N6 1.26 -1.85 1.84; C7 0.99 -2.64 3.05; H8 1.41 -3.64 2.93; H9 1.44 -2.16 3.93; H10 -0.10 -2.75 3.23; Al(s) -2.03 -0.84 0.23; Al(s) 1.28 0.59 0.18; Al(s) 1.52 -2.78 0.20"}}, "run_times": ["a search for a fragment's poses with the learned potential PET-MAD (125 atoms): 637 s on 16 vCPUs (AMD EPYC).", "a search for a step's saddles with the learned potential PET-MAD (125 atoms): 1,753 s on 16 vCPUs (Intel Xeon).", "rev-vdW-DF2 search for a saddle and its ends in our DFT code, with the learned potential PET-MAD choosing the steps (125 atoms): 2,718 s on 16 vCPUs (Intel Xeon).", "rev-vdW-DF2 relaxation of a slab in our DFT code (115 atoms): 109 s on 16 vCPUs (Intel Xeon).", "rev-vdW-DF2 single point on a slab in our DFT code, with a search for lower electronic states, 3 runs (115 to 125 atoms): 61 to 696 s each on 16 vCPUs (Intel Xeon).", "r²SCAN+rVV10 single point on a slab in our DFT code, with a search for lower electronic states, 2 runs (115 to 125 atoms): 171 to 427 s each on 16 vCPUs (AMD EPYC, Intel Xeon).", "optB88-vdW single point on a slab in our DFT code, with a search for lower electronic states, 2 runs (115 to 125 atoms): 101 to 266 s each on 16 vCPUs (Intel Xeon).", "RPBE single point on a slab in our DFT code, with a search for lower electronic states, 2 runs (115 to 125 atoms): 43 to 157 s each on 16 vCPUs (AMD EPYC, Intel Xeon).", "searches for saddles and their ends with a learned potential, and not DFT (125 atoms): 20 s on one shared H100.", "rev-vdW-DF2 force constants of an adsorbate by finite differences in our DFT code, 2 runs (125 atoms): 571 to 1,223 s each on 16 vCPUs (AMD EPYC, Intel Xeon)."]}